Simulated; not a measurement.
{"film": "amorphous Ge₂As₃Se₅", "guest": "Tl", "method": "Plane-wave PAW DFT in our DFT code, at Γ, in fixed periodic cells with one added atom of the guest. Many starts were proposed by a learned potential, and r²SCAN found every structure here, with a cutoff of 330 eV, coarse grids and a held total spin. Energies are single points at those structures, with a free spin and the program's search for lower electronic states, in r²SCAN, r²SCAN+rVV10 and PBEsol at 570 eV, and in HSE06 and DD-PBE0 at 510 eV. (The cutoffs are smooth, and the program's warnings quote their upper ends, 10% higher.) Another method may prefer another site, spin or path than r²SCAN's. DD-PBE0 is PBE0 with 1/ε∞ of exact exchange, here 0.14. A full shell with a wide gap was tested for a magnetic state only in r²SCAN. There is no spin–orbit coupling, and no thermal or zero-point term. A cell's highest filled and lowest empty Kohn–Sham levels are given where they lie at the guest, shifted for its images, which can put them outside the gap.", "cells": "The film is modelled by 6 periodic cells, with no surface, which were chosen from 10 for a low energy and a wide gap. First a learned NEP potential quenched them from the melt at a median rate of about 0.5 K/ps under 0.3 GPa, and the learned PET-MAD-S 1.6 annealed those. r²SCAN, in an earlier build of our DFT code, then aged each by keeping whichever of over 100 local disturbances lowered it, and r²SCAN+rVV10 relaxed it to zero stress. This record uses 2 of them.", "check_against_measurements": "We found no measured energy of solution or charge level to check these against. In As₂Se₃, cells with Cu, Ag or Au are stablest at −1 at mid-gap, while tracers of all three drift as about +1 in the real glass. In HSE06, +1 lies under 0.1 eV higher (4% of the gap or less). The guest's Bader charge is nearly the same at both, so the glass holds the two further electrons. Ten ions' bonds in silica, two silicate glasses and As₂Se₃ were a mean of 3.7% from those in X-ray absorption, and mostly too long, which missed our mark of 3%. The measured ions have compensating charges nearby, which these lack, and six are in a glass of another composition.", "known_errors": "Cells scatter by a median 0.14 eV, and in 10 trials another seed's first search moved the stablest energy by a mean of 0.15 eV (each about 6% of a typical one), and at worst by 0.65 eV. In cells four times as large, 9 energies at charge +1 moved by a mean of 0.02 eV (about 1%), 16 at +2 by 0.10 eV (2%), and 10 at higher charges by 0.25 eV (5%), and at worst by 0.53 eV. About a tenth of charged sites have a potential that is centred away from the guest, and can be further off. VASP's r²SCAN, at the same structures, differed from 21 energies of solution by a mean of 0.04 eV (1.5%). A search twice as hard found a site over 0.1 eV lower for 16 of 81 charges, and ended that much higher for 3. Real films have rarer and deeper sites, and other defects, than a few small cells do, and their density may differ.", "film_alone": {"atoms_in_a_cell": {"As": 30, "Ge": 20, "Se": 50}, "density_g_per_cm3": 4.48, "r²SCAN_permittivity_at_Γ_as_a_median_of_three_cells": {"static": 9.21, "optical": 6.99}, "gap_at_Γ_eV": {"r²SCAN": 1.32, "r²SCAN+rVV10": 1.31, "PBEsol": 1.06, "HSE06": 1.78, "DD-PBE0": 1.85}, "flaws_summed_over_these_cells": {"As with 4 bonds": 1, "Ge with 3 bonds": 2, "Ge with 2 bonds": 2, "Se with 3 bonds": 3, "Se with 1 bonds": 2}}, "definitions": "An energy of solution is that of moving one atom from its own crystal (hcp Tl, relaxed in each semilocal method on a dense mesh), or from the vacuum, to the lowest site found in a cell. Any electrons go to or from the middle of that method's gap. A real contact sets another Fermi level, and each eV higher adds the charge × 1 eV, so a negative energy needn't mean that the metal dissolves. A charge is the whole cell's, and needn't be the guest's oxidation state. Its images are corrected by Kumagai and Oba's scheme. Charges from 0 to +3 were tried. A learned potential relaxed over 100 starts in a cell, in its voids and its bonds, and at each charge r²SCAN relaxed the lowest few and some others. The guest replaces no atom, so a slow reaction with the film could end lower. A charge has values only if r²SCAN leaves no loose electron, hole or spin in the film in at least half of the cells, though the film's own bonds may take up or give a pair of electrons. A level under 0 or over the gap lies in a band. Two of the film's atoms count as bonded up to 0.33 Å over their covalent radii's sum, unless both are Si, Ge, B or P and they share two or more N, O or C neighbours. A bond is listed as broken or made only if their distance also changes by over 0.5 Å, and a metal's contacts with metals, Si or Ge aren't listed.", "stablest_charge_at_mid-gap": {"r²SCAN": "+1", "r²SCAN+rVV10": "+1", "PBEsol": "+1", "HSE06": "+1", "DD-PBE0": "+1"}, "its_mean_energy_of_solution_eV": {"from_its_crystal": {"r²SCAN": -0.47, "r²SCAN+rVV10": -0.6, "PBEsol": -0.43}, "from_the_free_atom": {"r²SCAN": -2.55, "r²SCAN+rVV10": -2.95, "PBEsol": -2.81, "HSE06": -2.38, "DD-PBE0": -2.33}}, "references'_moments_μB": {"the_free_atom": 1.0}, "mean_charge_levels_over_the_valence_edge_eV": {"r²SCAN": {"+3/+1": -0.1}, "r²SCAN+rVV10": {"+3/+1": -0.11}, "PBEsol": {"+3/+1": -0.12}, "HSE06": {"+3/+1": 0.19}, "DD-PBE0": {"+3/+1": 0.2}}, "methods_agree_on": {"the_stablest_charge": true, "the_sign_from_its_crystal": true, "the_sign_from_the_free_atom": true}, "by_charge": {"+1": {"mean_from_its_crystal_eV": {"r²SCAN": -0.47, "r²SCAN+rVV10": -0.6, "PBEsol": -0.43}, "mean_from_the_free_atom_eV": {"r²SCAN": -2.55, "r²SCAN+rVV10": -2.95, "PBEsol": -2.81, "HSE06": -2.38, "DD-PBE0": -2.33}, "r²SCAN_lowest_sites": {"cell 1": {"from_its_crystal_eV": -0.66, "charge_correction_in_that_eV": 0.14, "film's_bonds_changed": "none", "neighbours_Å": "Se 3.17, Se 3.21", "guest's_Bader_charge_e": 0.61, "cell's_moment_μB": 0, "atoms_within_3.6_Å_of_the_guest_xyz": "Se 2.21 -1.47 1.73; Se 2.64 1.69 -0.67; Se 0.42 3.01 1.74; Se -0.34 0.22 3.52"}, "cell 2": {"from_its_crystal_eV": -0.28, "charge_correction_in_that_eV": 0.15, "film's_bonds_changed": {"broken": {"As–Se": 1}, "made": {"As–Se": 1}}, "neighbours_Å": "Se 3.25", "guest's_Bader_charge_e": 0.61, "cell's_moment_μB": 0, "atoms_within_3.6_Å_of_the_guest_xyz": "Se -2.93 -0.57 1.29; Se -2.26 1.73 -1.61; Se -1.67 -2.14 -1.87; Se 0.60 1.55 2.90; As 3.14 -1.08 -0.87; Se -0.46 -2.43 2.45"}}}, "+3": {"mean_from_its_crystal_eV": {"r²SCAN": 1.05, "r²SCAN+rVV10": 0.93, "PBEsol": 0.87}, "mean_from_the_free_atom_eV": {"r²SCAN": -1.03, "r²SCAN+rVV10": -1.43, "PBEsol": -1.51, "HSE06": -0.97, "DD-PBE0": -0.9}, "r²SCAN_lowest_sites": {"cell 1": {"from_its_crystal_eV": 1.28, "charge_correction_in_that_eV": 1.04, "film's_bonds_changed": {"broken": {"As–Se": 1, "Ge–Se": 1}, "made": {"As–Se": 2, "Se–Se": 1}}, "neighbours_Å": "Se 3.08, Ge 3.11, Se 3.15, Se 3.19", "guest's_Bader_charge_e": 0.58, "cell's_moment_μB": 0, "atoms_within_3.6_Å_of_the_guest_xyz": "Se 2.80 -0.64 1.10; Ge -1.80 1.23 2.22; Se -2.84 -1.12 -0.79; Se -1.07 1.72 -2.46; Se 0.99 3.11 0.73; As 2.18 -0.84 -2.59"}, "cell 2": {"from_its_crystal_eV": 0.82, "charge_correction_in_that_eV": 0.83, "film's_bonds_changed": {"broken": {"As–As": 1, "Ge–Se": 1}, "made": {"As–Se": 1, "As–Ge": 1, "Ge–Se": 1}}, "neighbours_Å": "Se 3.15, Se 3.25", "guest's_Bader_charge_e": 0.63, "cell's_moment_μB": 0, "atoms_within_3.6_Å_of_the_guest_xyz": "Se 2.21 -1.86 1.26; Se -2.13 1.76 -1.71; Se -2.47 -2.12 0.87; Se 2.09 2.01 1.71; Se 1.72 2.25 -1.93; As -1.00 0.50 3.24"}}}}, "charges_with_no_value": {"0": "In r²SCAN much of the spin lies in the film, away from the guest, in most or all of the cells.", "+2": "In r²SCAN a hole lies in the film, or in a new bond between its anions, in most or all of the cells."}, "doubts": ["Some of these results are doubtful; see the notes after them."], "notes_on_the_results": {"doubts": ["At charge +1 in cell 1, the guest binds to or undoes a flaw of the cell's own (Ge with 2 bonds), which may hold some of the charge, and may be rarer in a real film.", "At charge +1 in cell 2, the guest binds to or undoes a flaw of the cell's own (Se with 1 bonds, Se with 3 bonds), which may hold some of the charge, and may be rarer in a real film.", "At charge +1 in cell 2, the film ends 0.20 eV lower in r²SCAN once the guest is taken out again, and that gain isn't counted.", "At charge +3 in cell 1, the guest binds to or undoes a flaw of the cell's own (As with 4 bonds, Ge with 2 bonds, Ge with 3 bonds, Se with 1 bonds), which may hold some of the charge, and may be rarer in a real film.", "At charge +3 in cell 2, the guest binds to or undoes a flaw of the cell's own (Ge with 3 bonds, Se with 1 bonds, Se with 3 bonds), which may hold some of the charge, and may be rarer in a real film.", "At charge +3 in cell 2, the film ends 0.06 eV lower in r²SCAN once the guest is taken out again, and that gain isn't counted."]}, "run_times": ["the guest's starting places, by geometry alone, 2 runs: 10 to 13 s each on 4 vCPUs (AMD EPYC 9755).", "relaxations with a learned potential, and not DFT, 16 runs (101 atoms): 3 to 17 s each on one shared H100.", "relaxations at each charge, in r²SCAN at the searches' cutoff, in our DFT code, 2 runs (101 atoms): 87 to 104 s each on one H100.", "single points in r²SCAN, then r²SCAN+rVV10, then PBEsol, with the search for lower states, in our DFT code, 6 runs (100 to 101 atoms): 223 to 940 s each on 8 vCPUs (AMD EPYC, AMD EPYC 9755, Intel Xeon).", "single points in HSE06, then DD-PBE0, with the search for lower states, in our DFT code, 2 runs (100 atoms): 1,172 to 3,849 s each on 16 vCPUs (AMD EPYC, Intel Xeon).", "single points in HSE06, then DD-PBE0, with the search for lower states, in our DFT code, 4 runs (101 atoms): 46 to 54 s each on one H100.", "relaxations of the film with the guest taken out, in r²SCAN at the searches' cutoff, in our DFT code, 2 runs (100 atoms): 359 to 561 s each on 4 vCPUs (AMD EPYC 9755).", "single points in r²SCAN, with the search for lower states, in our DFT code, 2 runs (100 atoms): 183 to 366 s each on 8 vCPUs (AMD EPYC 9755).", "the free atom in r²SCAN, in our DFT code (1 atoms): 1,729 s on 8 vCPUs (Intel Xeon).", "the free atom in r²SCAN+rVV10, in our DFT code (1 atoms): 663 s on 8 vCPUs (AMD EPYC).", "the free atom in PBEsol, in our DFT code (1 atoms): 1,357 s on 8 vCPUs (Intel Xeon).", "the free atom in HSE06, in our DFT code (1 atoms): 475 s on 8 vCPUs (Intel Xeon).", "the free atom in DD-PBE0, in our DFT code (1 atoms): 378 s on 8 vCPUs (AMD EPYC 9755).", "the guest's own crystal, relaxed in r²SCAN, in our DFT code (2 atoms): 27 s on 8 vCPUs (AMD EPYC).", "the guest's own crystal, relaxed in r²SCAN+rVV10, in our DFT code (2 atoms): 35 s on 8 vCPUs (Intel Xeon).", "the guest's own crystal, relaxed in PBEsol, in our DFT code (2 atoms): 21 s on 8 vCPUs (Intel Xeon)."]}